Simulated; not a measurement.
{"formula": "EuF2", "space_group": "Fm-3m", "property": "the elastic constants, and the bulk, shear and Young's moduli", "method": {"name": "small strains, starting from the crystal as relaxed in revPBE+D3", "program": "our DFT code", "run_in": "revPBE+D3", "as_run": ["Our DFT code strained the relaxed crystal, in revPBE+D3."], "in_general": "The cell is strained slightly along each independent direction, its atoms are relaxed, and the elastic constants are read from the stresses, in the ground state's own method and magnetic order. The moduli are Hill's means for a dense polycrystal at 0 K. They say how a perfect crystal gives at first, and nothing of when it yields or breaks. Our DFT code, VASP or ABINIT gives the forces and stresses, and our own scripts fit the constants to them. Outside our DFT code they also relax the atoms, and they correct VASP's stress for its cutoff.", "caveats": ["The ground state's runs didn't search the filling of the open d or f shell, so a state of lower energy, perhaps with a gap, may have been missed."]}, "notes": ["Our DFT code strained the relaxed crystal, in revPBE+D3."], "values": {"bulk_modulus_in_GPa": 63, "shear_modulus_in_GPa": 28, "Young's_modulus_in_GPa": 73}, "structure": {"cell": {"a": 5.884}, "sites": [["Eu", "4a", 0, 0, 0], ["F", "8c", 0.25, 0.25, 0.25]], "relaxed_in": "revPBE+D3", "starting_structure": "a measured one from the Crystallography Open Database"}, "notes_on_the_results": {"notes": ["Elastic constants in GPa (atoms relaxed under strains of about 2%): C₁₁ = 107, C₁₂ = 40.3, C₄₄ = 25.0.", "A polycrystal, by Hill's mean: bulk modulus 62.5 GPa, shear modulus 28.1 GPa, Young's modulus 73.2 GPa, Poisson's ratio 0.30."]}, "run_times": {"this_calculation": ["Our DFT code, revPBE+D3 relaxation in a fixed cell for the elastic constants, 2 runs (3 atoms, 18×18×18 k-mesh, spin-polarised, 3 steps): 37 s each on 16 vCPUs (Intel Xeon).", "Our DFT code, revPBE+D3 relaxation in a fixed cell for the elastic constants (3 atoms, 18×18×18 k-mesh, spin-polarised, 1 step): 11 s on 4 vCPUs (Intel Xeon).", "Together these used 20 vCPU-minutes."]}}